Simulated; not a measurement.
{"formula": "LaGaI", "space_group": "P-3m1", "property": "band gap", "method": {"name": "HSE06, without phonons or spin–orbit coupling, but for the values that name the coupling", "program": "dft", "known_error": "In our tests HSE06 closed several narrow gaps, of up to 0.3 eV, and an optical one of 0.75 eV. A zero can also be false where the real crystal has a lower symmetry."}, "notes": ["The calculation keeps the crystal's symmetry, so it could miss a gap that needs orbitals or charges to order, or atoms to pair."], "caution": "The crystal's structure or ground state is in some doubt; see the notes after the results.", "structure": {"cell": {"a": 4.332, "c": 11.907}, "sites": [["La", "2c", 0, 0, 0.1802], ["Ga", "2d", "1/3", "2/3", 0.0273], ["I", "2d", "1/3", "2/3", 0.6418]], "relaxed_in": "r²SCAN+rVV10", "starting_structure": "a calculated one from the Alexandria database"}, "values": {"band_gap_eV": 0.0, "band_gap_with_spin_orbit_eV": 0.0}, "ground_state": {"method": "r²SCAN+rVV10", "program": "dft", "energy_above_hull_meV_per_atom": 0, "band_gap_eV": 0.0, "band_gap_with_spin_orbit_eV": 0.0, "magnetic_order": "none"}, "notes_on_the_results": {"notes": ["The bands touch, cross or nearly do, so any gap is under 0.05 eV.", "The band edges aren't followed once the gap has closed, so how far the bands overlap or have crossed is unknown.", "When HSE06 is made self-consistent with spin–orbit coupling, any gap is still under 0.05 eV.", "The remaining notes are on the crystal's structure and ground state.", "The ground state's bands, in r²SCAN+rVV10, touch or overlap only slightly, and that functional can close a real gap."]}, "run_times": {"this_property": ["HSE06 single point with band energies (6 atoms, 144 k-points, bands at 3 k-points): 62 s on 16 vCPUs (Intel Xeon).", "HSE06+SOC single point with band energies (6 atoms, 144 k-points, bands at 2 k-points): 5.6 min on 32 vCPUs (Intel Xeon).", "Together these used 3.3 vCPU-hours."]}}